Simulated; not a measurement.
{"fragment": "CH3NH2", "formula": "CH5N", "face": "Al₃Ta(110)", "about": "Part of a network of reactions for the thermal atomic layer deposition of Al3Ta on itself. The slab was cut from the crystal at rev-vdW-DF2's lattice (a = 3.846, c = 8.550 Å), and is 8.1 Å thick, with its lowest 57% of atoms held and Al outermost. In rev-vdW-DF2 it had the lowest surface energy of 23 endings of 9 low-index faces that aren't polar, each in its smallest cell, at chemical potentials midway between those of the film's equilibria with its two neighbouring solids. In rev-vdW-DF2's tests of this slab with Cl, CO and an adatom, a finer k-mesh than the energies' moved an energy of adsorption by up to 0.01 eV (0.7%), a wider cell (where the site was the same) by 0.01 eV (0.6%), and more held layers by 0.04 eV (2.3%), where the percentages are of those energies' mean size.", "method": "Plane-wave PAW DFT. rev-vdW-DF2 made the structures and vibrations, from starts that learned potentials proposed, and r²SCAN+rVV10, optB88-vdW and RPBE are single points on those structures. optB88-vdW is close kin to rev-vdW-DF2, so their agreement shows little, and RPBE has no dispersion, so it binds large fragments too weakly. A star marks what is adsorbed. Each fragment is alone in its cell on a clean face, where a film that grows is crowded and rough. Energies are electronic, with no zero-point energy unless they say so. The slab is Al66Ta18, with its lowest 48 atoms held, in a cell of 1.40 nm² by 25 Å, with a dipole correction. Its k-mesh is 2×2 shifted for structures and 3×3 for energies, which are extrapolated from a Gaussian smearing of 0.2 eV. Each energy had a search for lower electronic states. rev-vdW-DF2's also tested for a magnet, and the other methods have spin only where it found one. Free molecules and solids were relaxed in rev-vdW-DF2 too, in cells and meshes of their own, and each method has one cutoff for them and the slab. Atoms count as bonded within 1.22 times the sum of their covalent radii plus 0.1 Å, and hollows of different stacking aren't told apart. Wavenumbers are with the slab held still, so by the reduced mass the stretch of a bond to one of its atoms is too low, by up to about half where that atom is much the lighter.", "search": "The learned potential PET-MAD relaxed 40 starts, which were made by docking it at random sites. It then tried 16 changes to the lowest. Another learned potential relaxed 96 more starts. DFT relaxed 4 of the proposed structures.", "known_errors": ["Against 9 binding energies of H, O and small molecules on Ru, Rh and Ir, derived from measurements, the mean absolute error was 0.33 eV (29% of the mean size) in rev-vdW-DF2, 0.49 (43%) in r²SCAN+rVV10, 0.33 (29%) in optB88-vdW and 0.29 (25%) in RPBE. In rev-vdW-DF2, all of them were too strong. RPBE's error is mostly that of NH₃ and two alkanes, which it binds too weakly or not at all. In rev-vdW-DF2, 7 differences between them of over 0.2 eV (0.61 on average) were 25% off, and 100% had the right sign. So rev-vdW-DF2 missed our pass mark (0.2 eV and 25%, with differences under 50% off and 85% right in sign). Trends between faces are barely tested. No measured case had a halogen, a precursor or a large ligand, or was on Mo or a compound.", "A random 75 early fragments were searched again, about three times as hard and from another seed. In rev-vdW-DF2 that found a state over 0.1 eV lower (3% of a mean formation energy) in 6 of them, by at most 0.8 eV. The larger ones among them had had about 50 to 65 starts on PET-MAD, where later ones have 112."], "adsorption_energy_eV": {"reaction": "CH3NH2(g) → CH3NH2*", "rev-vdW-DF2": -1.09, "r²SCAN+rVV10": -1.19, "optB88-vdW": -1.1, "RPBE": -0.61, "range": "0.58 eV, 58% of their mean size (0.10 eV without RPBE)", "signs": "agree"}, "formation_energy_eV": {"reaction": "CH4(g) + NH3(g) → CH3NH2* + H2(g)", "rev-vdW-DF2": -0.05, "r²SCAN+rVV10": -0.04, "optB88-vdW": -0.08, "RPBE": 0.55, "range": "0.63 eV, 350% of their mean size (0.04 eV without RPBE)", "signs": "differ, but only by RPBE's"}, "desorption": {"about": "Whole, by detailed balance with an ideal gas, assuming that every collision sticks with no barrier, on 15 sites a nm². It may react sooner. The adsorbate's atoms vibrate harmonically on a rigid slab, with imaginary modes and those under 50 cm⁻¹ raised to that, which understates the entropy of what is loosely bound.", "°C": [200, 300, 400], "rev-vdW-DF2_zero_point_change_on_adsorbing_eV": 0.08, "free_energy_of_adsorption_at_10_Pa_eV": {"rev-vdW-DF2": [0.15, 0.4, 0.63], "r²SCAN+rVV10": [0.06, 0.3, 0.54], "optB88-vdW": [0.14, 0.38, 0.62], "RPBE": [0.64, 0.88, 1.12]}, "log10_rate_constant_per_s": {"rev-vdW-DF2": [5.8, 7.6, 8.8], "r²SCAN+rVV10": [4.8, 6.7, 8.1], "optB88-vdW": [5.6, 7.5, 8.7], "RPBE": [10.9, 11.8, 12.4], "range": [6.1, 5.1, 4.3], "range_without_RPBE": [1.0, 0.9, 0.7]}}, "in_rev-vdW-DF2": {"bonded": "N to 1 Al", "bonds_to_the_slab_Å": {"N5–Al(s)": [2.08]}, "own_bonds_Å": {"C1–H2": 1.1, "C1–H3": 1.1, "C1–H4": 1.1, "C1–N5": 1.49, "N5–H6": 1.03, "N5–H7": 1.03}, "bader_charge_e": -0.08, "bader_charges_e": {"C1": 0.29, "H2": 0.04, "H3": 0.01, "H4": 0.03, "N5": -1.18, "H6": 0.37, "H7": 0.36}, "work_function_eV": {"clean": 4.01, "with_it": 3.3}, "largest_move_of_a_slab_atom_Å": 0.12, "wavenumbers_cm-1": "53 60 116 183 218 326 582 963 973 994 1190 1287 1403 1443 1452 1570 2947 3021 3029 3304 3375", "poses_and_their_eV_above_it_on_the_structures_mesh": [["N to 1 Al", 0.0], ["N to 1 Al", 0.04]], "structure_Å": "C1 0.00 0.00 2.90; H2 -0.74 0.76 2.61; H3 0.01 -0.12 3.99; H4 0.99 0.34 2.56; N5 -0.34 -1.27 2.20; H6 0.35 -2.00 2.43; H7 -1.25 -1.61 2.51; Al(s) -0.36 -1.15 0.12"}, "run_times": ["a search for a fragment's poses with the learned potential PET-MAD (91 atoms): 167 s on 16 vCPUs (AMD EPYC).", "relaxations with a learned potential, and not DFT (91 atoms): 20 s on one shared H100.", "rev-vdW-DF2 relaxation of a slab, 5 runs (84 to 91 atoms): 35 to 342 s each on 16 vCPUs (AMD EPYC, Intel Xeon).", "rev-vdW-DF2 single point on a slab, with a search for lower electronic states, 3 runs (84 to 91 atoms): 18 to 480 s each on 16 vCPUs (AMD EPYC, Intel Xeon).", "r²SCAN+rVV10 single point on a slab, with a search for lower electronic states, 2 runs (84 to 91 atoms): 126 to 131 s each on 16 vCPUs (AMD EPYC).", "optB88-vdW single point on a slab, with a search for lower electronic states, 2 runs (84 to 91 atoms): 29 to 173 s each on 16 vCPUs (AMD EPYC, Intel Xeon).", "RPBE single point on a slab, with a search for lower electronic states, 2 runs (84 to 91 atoms): 28 to 38 s each on 16 vCPUs (AMD EPYC).", "rev-vdW-DF2 force constants of an adsorbate by finite differences in the DFT code, 2 runs (91 atoms): 198 to 328 s each on 16 vCPUs (AMD EPYC)."]}